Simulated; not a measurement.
{"formula": "Cs2GeTe3O12", "space_group": "R-3m", "property": "effective masses", "method": {"name": "r²SCAN without spin–orbit coupling or phonons, as the bare bands' conductivity masses, averaged over each edge's carriers at 300 K", "program": "The DFT code and BoltzTraP2 26.3.1"}, "notes": ["A carrier's mass is the harmonic mean over directions.", "The distance to the next band is the least at one k-point, among the states within 0.1 eV of the edge.", "Coordinates of k are in the reciprocal axes of the conventional cell.", "The remaining notes are on the crystal's structure and ground state.", "The gap in r²SCAN is typically 20 to 30% too narrow, by our tests."], "caution": "Some of these results are doubtful; see the notes after them.", "structure": {"cell": {"a": 7.2, "c": 17.03}, "sites": [["Cs", "6c", 0, 0, 0.3713], ["Ge", "3a", 0, 0, 0], ["Te", "9d", 0.5, 0, 0.5], ["O", "18h", 0.1275, 0.8725, 0.9398], ["O", "18h", 0.1301, 0.8699, 0.1938]], "relaxed_in": "r²SCAN", "starting_structure": "a calculated one from the Materials Project"}, "values": {"electron_mass_mₑ": 0.28, "electron_masses_by_direction_mₑ": {"in the ab plane": 0.29, "along c": 0.26}, "electron_density_of_states_mass_mₑ": 0.28, "effective_density_of_conduction_states_at_300_K_per_cm3": 3.6e+18, "conduction_bottom_at": "Γ", "distance_to_the_next_conduction_band_eV": 4.3, "hole_mass_mₑ": 3.0, "hole_masses_by_direction_mₑ": {"in the ab plane": 3.9, "along c": 2.1}, "hole_density_of_states_mass_mₑ": 7.6, "effective_density_of_valence_states_at_300_K_per_cm3": 5.3e+20, "valence_top_at": "near k = (0.29, 0, 1.38)", "distance_to_the_next_valence_band_eV": 0.06}, "ground_state": {"method": "r²SCAN", "program": "dft", "energy_above_hull_meV_per_atom": 0, "magnetic_order": "none"}, "notes_on_the_results": {"notes": ["The gap of these bands, 1.34 eV, is well under HSE06's with spin–orbit coupling, 2.37, so a light band's mass is probably too light."], "on_the_method": {"known_error": "We have no test on bands as narrow as its holes', whose masses depend strongly on the functional, and whose real carriers often hop as small polarons."}}, "run_times": {"this_property": ["r²SCAN single point with band energies, 2 runs (18 atoms, 50 k-points): 8 s (bands at 1 k-point) and 16 s (bands at 32 k-points) on 4 vCPUs (Intel Xeon).", "r²SCAN single point with band energies, 5 runs (18 atoms, 50 k-points): from 9 s (bands at 55 k-points) to 57 s (bands at 320 k-points) on 16 vCPUs, summing to 1.8 min.", "BoltzTraP2, band interpolation and Boltzmann transport (18 atoms, 5 bands, 478 irreducible k-points): 15 s on 4 vCPUs (AMD EPYC).", "Together these used 31 vCPU-minutes."]}}